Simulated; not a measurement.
{"formula": "TiCo4Zn3", "space_group": "I4/mmm", "property": "magnetocrystalline anisotropy and orbital moments", "method": {"name": "r²SCAN with spin–orbit coupling, in the projected form, by second variation, summed by tetrahedra, without the spins' canting", "program": "dft", "known_error": "On 20 ferromagnetic metals in our tests, given their measured structures and orders, it had the measured easy direction for 16 and the anisotropy constant within a factor of two for 10, but another order can reverse its sign. r²SCAN has no unique form for spins that can tilt. On 60 random magnets with small cells, in the DFT code but with smearing, older PAW data and coarser k-meshes, the spin–orbit part in its multicollinear form, which we trust less, differed from the projected form's by a median of 21%, and had the other sign for 6."}, "notes": ["The anisotropy is for 0 K, and includes the dipolar energy. We haven't tested the orbital moments against measurements.", "The remaining notes are on the crystal's structure and ground state.", "r²SCAN can give a metal moments that are too large, or that the real one lacks, and can choose the wrong order."], "caution": "The crystal's structure or ground state is in some doubt; see the notes after the results.", "structure": {"cell": {"a": 4.116, "c": 11.433}, "sites": [["Ti", "2a", 0, 0, 0], ["Co", "8g", 0, 0.5, 0.1268], ["Zn", "2b", 0, 0, 0.5], ["Zn", "4e", 0, 0, 0.2518]], "relaxed_in": "r²SCAN", "starting_structure": "a calculated one from the Alexandria database"}, "values": {"anisotropy_constant_MJ_per_m3": 1.32, "anisotropy_energy_meV_per_magnetic_atom": 0.2, "easy_axis": "[1 −1 0]", "hard_axis": "[110]", "direction_is_clear_of_the_k_point_error": true, "orbital_moments_μB": {"spins along [1 −1 0]": {"Co": 0.074}, "spins along c": {"Co": 0.056}}}, "ground_state": {"method": "r²SCAN", "program": "dft", "energy_above_hull_meV_per_atom": null, "magnetic_order": "antiferromagnetic"}, "notes_on_the_results": {"notes": ["In the calculated order, spins are opposed in all of the Co–Co pairs at 2.82 Å and in 2/5 at 2.91 Å. The real crystal's pattern can be another.", "Spin–orbit coupling is added to the collinear state by second variation. In r²SCAN the spin moments within atomic spheres are Co ±1.35 μB.", "The easiest direction is [1 −1 0]. Spins along c cost 0.199 meV per magnetic atom more, and along [110], the hardest, 0.223. The barrier between the first two is K = 1.32 MJ/m³, to within about 0.02 from the k-points and how they are summed. The order has less symmetry than the crystal, and this is for the domain whose spins are reversed by the shortest step along [1 −1 1] and kept by that along [111].", "In meV per magnetic atom, the energy along c less that along [1 −1 0] is made of +0.187 from spin–orbit coupling in second variation with smearing, +0.006 from removing the smearing and +0.007 from the dipolar fields between the atoms (without a sample's shape). Half the change in each element's spin–orbit energy is Ti +0.000, Co +0.202, Zn −0.020. That splits what two elements cause together equally between them, and would add up to the first part if second order were exact.", "Orbital moments are means over a site's atoms, projected on orthogonalised (Löwdin) atomic orbitals, in second variation, and positive where parallel to the atom's spin.", "The dipolar part is summed over the spin density of the run without spin–orbit coupling. It leaves out each atom's field on itself, taking an atom to be all the points that lie nearest to it. With touching spheres as the atoms, it would be +0.005 meV per magnetic atom, in place of +0.007.", "In its projected form, r²SCAN sees the spin density only along the direction that is being tested, so a tilt of the spins away from that direction has no exchange field. Symmetry lets the spins cant when they lie along some of these directions. The projected form leaves out the energy of that canting, which can exceed the whole anisotropy, and reverse its sign.", "The finest k-mesh has 2,400 points. The directions' energies are summed on it by tetrahedra, which have no smearing but converge more slowly with the k-mesh. The density, the spin and orbital moments and the elements' shares have a Gaussian smearing of 0.1 eV. The PAW data and the cutoff, of 561 eV, are the defaults of the DFT code.", "The remaining notes are on the crystal's structure and ground state.", "In its magnetic order, a distortion strains the crystal by up to 2.1%, which is averaged out in the structure that is given.", "The energy above the hull isn't given."]}, "run_times": {"this_property": ["r²SCAN single point (16 atoms, 300 k-points, spin-polarised): 41 s on 8 vCPUs (Intel Xeon).", "NumPy and SciPy, dipolar sum over the spin density: 6 s on 8 vCPUs (Intel Xeon).", "r²SCAN single point with force-theorem magnetic anisotropy, continued from the converged state (16 atoms, 300 k-points, 2,400-point k-mesh for the non-self-consistent bands, spin-polarised): 8.1 min on 8 vCPUs (Intel Xeon).", "Together these used 71 vCPU-minutes."]}}